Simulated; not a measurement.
{"formula": "CsLiZn2H6", "space_group": "C2/c", "property": "refractive index and optical absorption", "method": {"name": "r²SCAN by independent particles, moved to HSE06's gap, without excitons, local fields, phonons or spin–orbit coupling", "program": "dft", "known_error": "In our tests on 54 crystals with direct gaps over 1.2 eV, it missed the refractive index measured below the gap by 3% on average, while Abbe numbers were about a quarter too high, and absorption near the edge was often only half the measured."}, "notes": ["Coordinates of k are in the reciprocal axes of the conventional cell.", "The remaining notes are on the crystal's structure and ground state.", "The gap in r²SCAN is typically 20 to 30% too narrow, by our tests."], "values": {"refractive_index_at_long_wavelengths": 1.7, "electronic_permittivity": 2.89, "refractive_index_at_589_nm": 1.74, "refractive_index_at_589_nm_by_polarisation": {"perpendicular to the bc plane": 1.71, "along b": 1.73, "along c": 1.78}, "birefringence_at_long_wavelengths": 0.055, "birefringence_at_589_nm": 0.066, "abbe_number": 25, "onset_of_direct_absorption_at_1_per_μm_eV": 5.05, "onset_above_band_gap_eV": 0.45, "onset_of_direct_absorption_at_10_per_μm_eV": 5.46, "direct_absorption_at_589_nm_per_μm": 0, "efficiency_of_an_ideal_solar_cell_0.5_μm_thick_by_direct_absorption_percent": 0.0}, "structure": {"cell": {"a": 9.942, "b": 13.39, "c": 5.11, "beta": 100.82}, "sites": [["Cs", "4e", 0, 0.205, 0.25], ["Li", "4e", 0, 0.5148, 0.25], ["Zn", "8f", 0.2472, 0.4319, 0.1185], ["H", "8f", 0.079, 0.4224, 0.057], ["H", "8f", 0.175, 0.1684, 0.7918], ["H", "8f", 0.2099, 0.0292, 0.1718]], "relaxed_in": "r²SCAN", "starting_structure": "a calculated one from the Alexandria database"}, "ground_state": {"method": "r²SCAN", "program": "dft", "energy_above_hull_meV_per_atom": 14, "magnetic_order": "none"}, "notes_on_the_results": {"notes": ["Every transition is moved up by 0.80 eV, which makes the least direct gap 4.92 eV, as in HSE06. The band gap in HSE06 is 4.60 eV, and without phonons nothing is absorbed between the two.", "The transition across r²SCAN's least direct gap, at a point near k = (0.13, 1, 0.01), is weak: its Kane energy 2|p|²/m is 0.50 eV, as a mean over polarisations. The first transition at that point whose mean Kane energy is 1 eV or more lies 0.53 eV higher.", "Some polarisation reaches 1 per μm at 4.92 eV, and at 5.30 eV all of them do, a spread of 0.37 eV. The first polarisation lies along b and the last perpendicular to the bc plane, 90° apart.", "Up to 12 eV, the mean ε₂, smoothed by 0.1 eV, has a peak of 4.7 at 6.8 eV.", "The onsets share the error of HSE06's gap. In our tests on crystals other than halides to which it gave 4 to 6 eV, HSE06 missed 14 measured band gaps by 0.4 eV on average, nearly always too narrow, and 28 edges of absorption by as much, either way."]}, "run_times": {"this_property": ["HSE06 single point with band energies (20 atoms, 16 k-points, bands at 3 k-points): 7 s on 16 vCPUs (AMD EPYC).", "r²SCAN single point with independent-particle optics (20 atoms, 54 k-points, 110 bands, k·p interpolation between the k-points): 39 s on 4 vCPUs (AMD EPYC).", "r²SCAN single point with independent-particle optics (20 atoms, 54 k-points, 1 k-point for the optics, 38 empty bands): 11 s on 4 vCPUs (AMD EPYC).", "Together these used 5.2 vCPU-minutes."]}}